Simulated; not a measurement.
{"formula": "Tl2LaInCl6", "space_group": "P2_1/c", "property": "relaxed structure and formation energy", "method": {"name": "r²SCAN+rVV10", "program": "our DFT code"}, "notes": ["A learned potential took the relaxation's first steps, and DFT finished it. No distortion of lower symmetry was looked for, except any that an order of spins or orbitals brings, so the crystal may be unstable against one.", "The values with spin–orbit coupling rest on a further run, with no atom moved. All the others leave it out. In our tests on six compounds, our DFT code and VASP differed by 0.01 eV per atom on average in the coupling's effect on the formation energy.", "The hull is built from a list of measured and predicted phases of these elements, in the same method. Most of those were relaxed by a learned potential and then loosely by DFT, which in a few left the potential's cell as it was.", "Without spin–orbit coupling, which lowers free atoms of Tl, Pb, Bi and Po, the cohesive energy is too high.", "A label such as Cl1 counts that element's sites, in the structure's order.", "Our list of phases has no other structure of this formula, so none was compared.", "Without spin–orbit coupling, the gap in r²SCAN+rVV10 of a halide of Tl or Pb is typically about 10% too narrow.", "With spin–orbit coupling a gap in r²SCAN+rVV10 is usually too narrow, so it needn't be nearer the real one than the gap without."], "structure": {"cell": {"a": 7.257, "b": 8.346, "c": 12.149, "beta": 120.26}, "sites": [["Tl", "4e", 0.3026, 0.0907, 0.7568], ["La", "2a", 0, 0, 0], ["In", "2d", 0.5, 0, 0.5], ["Cl", "4e", 0.0839, 0.0681, 0.2456], ["Cl", "4e", 0.2299, 0.7151, 0.0786], ["Cl", "4e", 0.3711, 0.1607, 0.0484]], "relaxed_in": "r²SCAN+rVV10", "before_relaxation": {"source": "a calculated one from the Alexandria database", "space_group": "P2_1/c", "cell": {"a": 7.641, "b": 8.296, "c": 13.096, "beta": 122.56}, "sites": [["Tl", "4e", 0.2923, 0.0693, 0.7666], ["La", "2a", 0, 0, 0], ["In", "2d", 0.5, 0, 0.5], ["Cl", "4e", 0.0972, 0.066, 0.2347], ["Cl", "4e", 0.2487, 0.7225, 0.0818], ["Cl", "4e", 0.3512, 0.1705, 0.0466]]}}, "values": {"formation_energy_eV_per_atom": -1.776, "energy_above_hull_meV_per_atom": 78, "cohesive_energy_eV_per_atom": 3.72, "band_gap_eV": 3.34, "gap_is_direct": false, "least_direct_gap_eV": 3.37, "density_g_per_cm3": 4.57, "volume_Å3_per_atom": 31.78, "magnetic_order": "none", "formation_energy_with_spin_orbit_eV_per_atom": -1.738, "band_gap_with_spin_orbit_eV": 3.11, "least_direct_gap_with_spin_orbit_eV": 3.11, "dimensions_of_bonding": 3, "is_polar": false, "nearest_neighbours_Å": {"La–Cl": 2.78, "Tl–Cl": 3.09, "In–Cl": 3.1}, "neighbours": {"Tl": "7 Cl at 3.09 to 3.50 Å [1 more Cl at 4.09 Å]", "La": "6 Cl (2 at 2.78 and 4 at 2.79 Å) [LaCl₆ octahedron]", "In": "6 Cl (2 at 3.10, 2 at 3.13 and 2 at 3.14 Å) [InCl₆ octahedron, angles 78 to 102°]", "Cl1": "1 La at 2.79 Å, 2 Tl at 3.09 and 3.23 Å and 1 In at 3.10 Å", "Cl2": "1 La at 2.78 Å, 1 In at 3.14 Å and 2 Tl at 3.21 and 3.36 Å", "Cl3": "1 La at 2.79 Å, 1 In at 3.13 Å and 3 Tl (1 at 3.16, 1 at 3.37 and 1 at 3.50 Å)"}, "lowest_mixture_of_other_formulas": [{"formula": "TlLaCl4", "space_group": "Pnma", "share_of_atoms": 0.6, "formation_energy_eV_per_atom": -2.336, "structure_is_from": "Alexandria"}, {"formula": "Tl3InCl6", "space_group": "P4_2/m", "share_of_atoms": 0.333, "formation_energy_eV_per_atom": -1.358, "structure_is_by_analogy": true}, {"formula": "In", "share_of_atoms": 0.067}], "energy_above_that_mixture_meV_per_atom": 78}, "notes_on_the_results": {"notes": ["Through its 7 Cl, Tl shares a face with 1 In, edges with 3 Tl, 3 La and 1 In, and corners with 4 Tl, 1 La and 2 In. Through its 6 Cl, La shares edges with 6 Tl, and corners with 2 Tl and 6 In. Through its 6 Cl, In shares faces with 2 Tl, edges with 2 Tl, and corners with 4 Tl and 6 La.", "The formation energy is relative to hcp Tl, double hcp La, fcc In and Cl₂ molecules.", "No moments survive from a start with parallel spins.", "The band gap is indirect, from a point near k = (0.4, 0, −0.73) to a point near k = (0.48, 0.31, −0.01). At their nearest, the two edges' k-points lie 0.27 Å⁻¹ apart. The least direct gap lies at the zone-boundary point k = (0.5, 0, 0). Here k is in the reciprocal axes of the conventional cell."], "on_the_method": {"known_error": "On compounds with a large volume per atom in our tests, it missed measured formation enthalpies by 0.06 eV per atom and volumes by 1.7% on average. Its competing phases and elements may have used any of our builds. Put on one zero, their energies agreed within 0.13 meV per atom in nine of ten, but about one magnetic run in fifty ended in another state."}}, "run_times": {"relaxation_and_ground_state": ["The learned potential PET-MAD, first guess at the structure, which DFT may not use (20 atoms): 13 s on 4 vCPUs (AMD EPYC).", "Our DFT code, r²SCAN+rVV10 single point (20 atoms, 18 k-points, spin-polarised): 13 s on 16 vCPUs (Intel Xeon).", "Our DFT code, r²SCAN+rVV10 single point (20 atoms, 12 k-points): 15 s on 4 vCPUs (Intel Xeon).", "Our DFT code, r²SCAN+rVV10 relaxation, 2 runs (20 atoms): 7 s (60 k-points, 2 steps) and 9 s (18 k-points, 6 steps) on 16 vCPUs (AMD EPYC).", "Our DFT code, r²SCAN+rVV10 single point with band energies, 3 runs (20 atoms, 16 k-points): from 12 s (bands at 70 k-points) to 15 s (bands at 15 k-points) on 16 vCPUs, summing to 39 s.", "Our DFT code, r²SCAN+rVV10+SOC single point with band energies, 2 runs (20 atoms, 12 k-points): 23 s (with a search for the band edges over many further k-points) and 26 s (bands at 14 k-points) on 16 vCPUs.", "Together these used 33 vCPU-minutes."]}}